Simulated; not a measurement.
{"formula": "NiSO4", "space_group": "Cmcm", "property": "relaxed structure and ground state", "method": {"name": "PBE+U (U = 6.2 eV on Ni)", "program": "dft", "in_general": "The crystal is relaxed with density functional theory in a plane-wave PAW code, using PBE+U, with spin. That is PBE, a GGA functional, with Dudarev's U of 2.4 eV on V, 2.8 eV on Cr, 3.9 eV on Mn, 3.5 eV on Fe, 3.32 eV on Co, 6.2 eV on Ni, 4.38 eV on Mo and 6.2 eV on W. DFT starts from a learned potential's guess (PET-MAD or PET-OMat) where that lies near the starting structure, and from the starting structure too where the guess goes far. A few collinear magnetic orders are tried wherever a moment survives, and the relaxation keeps the starting symmetry unless such an order, or an order of the orbitals, lowers it. All this is at 0 K, for perfectly ordered crystals, without zero-point energy, spin–orbit coupling or long-range dispersion forces. Each U acts on the metal's d orbitals, made orthogonal to its neighbours' orbitals. The values are those that Wang et al. use (2021, Sci. Rep. 11, 15496), but we refitted V's, Cr's and Fe's to measured enthalpies, since theirs act on other orbitals and are too strong on these. With a U the d electrons can settle in several states. So where a magnetic ion's electrons have a choice of orbitals, or a magnet has little or no gap, the DFT code searches for the lowest state within the cell. Where its orbitals have less symmetry than the crystal, the atoms are free to follow.", "caveats": ["The reference energies of O₂, F₂, Cl₂ and each metal with a U, and most values of U, were fitted to measured formation enthalpies, which may have included this crystal's."]}, "values": {"volume_Å3_per_atom": 11.36, "density_g_per_cm3": 3.77, "formation_energy_eV_per_atom": -1.587, "band_gap_eV": 3.46, "least_direct_gap_eV": 3.56, "magnetic_order": "antiferromagnetic", "net_spin_moment_μB_per_formula_unit": 0.0, "largest_atomic_spin_moment_μB": 1.75}, "structure": {"cell": {"a": 5.223, "b": 8.014, "c": 6.511}, "sites": [["Ni", "4a", 0, 0, 0], ["S", "4c", 0, 0.3487, 0.25], ["O", "8f", 0, 0.2498, 0.06], ["O", "8g", 0.2351, 0.4612, 0.25]], "relaxed_in": "PBE+U (U = 6.2 eV on Ni)", "starting_structure": "a measured one from the Crystallography Open Database", "before_relaxation": {"space_group": "Cmcm", "cell": {"a": 5.155, "b": 7.842, "c": 6.338}, "sites": [["Ni", "4a", 0, 0, 0], ["S", "4c", 0, 0.36, 0.25], ["O", "8f", 0, 0.25, 0.05], ["O", "8g", 0.25, 0.48, 0.25]]}}, "measured": ["Measured at an unlisted temperature: a = 5.155 Å, b = 7.842 Å and c = 6.338 Å (Dimaras, Acta Crystallographica 10, 313, 1957; COD 2310561). The relaxed volume is 6.4% larger. In the measured cell, the relaxed fractional coordinates put every atom within 0.17 Å of its measured place. One S atom's 4 nearest O in the measured crystal lie at a mean of 1.56 Å, and in the relaxed one the same atoms lie at a mean of 1.50 Å. Either the calculation or the measurement may be at fault, since published coordinates are often much less sure than the cell."], "notes_on_the_results": {"notes": ["Relaxed NiSO₄: space group Cmcm, 12 atoms in the primitive cell, 11.36 Å³ per atom, 3.77 g/cm³", "Neighbours: Ni has 6 O (2 at 2.04 and 4 at 2.16 Å) [NiO₆ octahedron, angles 80 to 100°]. S has 4 O (2 at 1.47 and 2 at 1.52 Å). O1 has 1 S at 1.47 Å and 1 Ni at 2.04 Å (S–O–Ni 134°). O2 has 1 S at 1.52 Å and 2 Ni at 2.16 Å. The shortest Ni–Ni distance is 3.26 Å.", "DFT ends in this structure both from the starting structure and from a learned potential's guess.", "Formation energy: −1.587 eV per atom, from Ni's fitted energy, orthorhombic S₈ (space group Fddd) and O₂'s fitted energy.", "Magnetism: antiferromagnetic, with no net moment. Spins are parallel out to 3.26 Å, and opposed in all of the Ni–Ni pairs at 4.78 Å and in none at 5.22 Å. The spins form alternating (010) layers, 4.0 Å apart. The moments within atomic spheres, whose radii are about 0.4 of each atom's shortest bond and so grow with it, are Ni ±1.75, O2 ±0.04 μB.", "This is the lowest state found from ten collinear starts. On the structure relaxed from parallel spins, rougher runs with fewer k-points give the states these energies in meV per Ni, by the share of Ni–Ni pairs that are opposed: this order (none at 3.26 Å and all at 4.78 Å), −7.2; all at 3.26 Å and none at 4.78 Å, −7.0; all at 3.26 Å and half at 4.78 Å, −5.7; half at 3.26 Å and half at 4.78 Å, −5.5; parallel, 0. With the full k-points, and relaxed only where that promised a gain, this state lies 7.2 meV per Ni below parallel spins. Relaxing this order promised next to no gain, so its structure is the one to which the parallel start relaxed. The list leaves out further states, from −5.3 up.", "Occupations of the d shells' natural orbitals, out of 1 for each spin, with U = 6.2 eV on Ni: Ni, majority 1.00 × 4, 0.99 and minority 1.00 × 3, 0.11, 0.09.", "Band gap (PBE+U): 3.46 eV, indirect. The least direct gap is 3.56 eV. That is in the zone of the magnetic cell, which is twice as large as the crystal's primitive cell and folds its bands."]}, "run_times": {"this_calculation": ["PBE+U single point, 16 runs: from 5 s (12 atoms, 48 k-points, light settings) to 19 s (12 atoms, 288 k-points, spin-polarised) on 4 vCPUs (Intel Xeon), summing to 2.6 min.", "PBE+U single point (24 atoms, 144 k-points, spin-polarised): 13 s on 16 vCPUs (Intel Xeon).", "PBE+U relaxation, 2 runs (12 atoms, spin-polarised): 13 s (48 k-points, 7 steps) and 16 s (72 k-points, 8 steps) on 4 vCPUs (Intel Xeon).", "PBE+U single point with band energies, 2 runs (24 atoms, 144 k-points, spin-polarised): 14 s (bands at 72 k-points) and 14 s (bands at 14 k-points) on 16 vCPUs.", "Together these used 23 vCPU-minutes."]}}